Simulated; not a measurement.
{"formula": "Ac(OH)Br2", "space_group": "P2_1/m", "property": "refractive index and optical absorption", "method": {"name": "r²SCAN+rVV10 by independent particles, moved to HSE06's gap, without excitons, local fields, phonons or spin–orbit coupling", "program": "dft", "known_error": "In our tests on 54 crystals with direct gaps over 1.2 eV, it missed the refractive index measured below the gap by 3% on average, while Abbe numbers were about a quarter too high, and absorption near the edge was often only half the measured."}, "notes": ["Coordinates of k are in the reciprocal axes of the conventional cell.", "The remaining notes are on the crystal's structure and ground state.", "The gap in r²SCAN+rVV10 is typically 20 to 30% too narrow, by our tests.", "With spin–orbit coupling a gap in r²SCAN+rVV10 is usually too narrow, so it needn't be nearer the real one than the gap without."], "caution": "Some of these results are doubtful; see the notes after them.", "values": {"refractive_index_at_long_wavelengths": 1.91, "electronic_permittivity": 3.64, "refractive_index_at_589_nm": 1.94, "refractive_index_at_589_nm_by_polarisation": {"at 48° from a": 1.93, "along b": 1.94, "at 31° from c": 1.95}, "birefringence_at_long_wavelengths": 0.022, "birefringence_at_589_nm": 0.022, "abbe_number": 38, "onset_of_direct_absorption_at_1_per_μm_eV": 5.87, "onset_above_band_gap_eV": 0.56, "onset_of_direct_absorption_at_10_per_μm_eV": 6.51, "direct_absorption_at_589_nm_per_μm": 0, "efficiency_of_an_ideal_solar_cell_0.5_μm_thick_by_direct_absorption_percent": 0.0}, "structure": {"cell": {"a": 6.148, "b": 4.242, "c": 8.877, "beta": 106.39}, "sites": [["Ac", "2e", 0.318, 0.25, 0.2294], ["O", "2e", 0.8406, 0.25, 0.7254], ["H", "2e", -0.0331, 0.25, 0.6801], ["Br", "2e", 0.2941, 0.25, 0.5887], ["Br", "2e", 0.7555, 0.25, 0.066]], "relaxed_in": "r²SCAN+rVV10", "starting_structure": "a calculated one from the Alexandria database"}, "ground_state": {"method": "r²SCAN+rVV10", "program": "dft", "energy_above_hull_meV_per_atom": 35, "magnetic_order": "none"}, "notes_on_the_results": {"notes": ["Every transition is moved up by 0.80 eV, which makes the least direct gap 5.68 eV, as in HSE06. The band gap in HSE06 is 5.30 eV, and without phonons nothing is absorbed between the two.", "The transition across r²SCAN+rVV10's least direct gap, at the zone-boundary point k = (0.5, 0, −0.5), is weak: its Kane energy 2|p|²/m is 0.05 eV, as a mean over polarisations. The first transition at that point whose mean Kane energy is 1 eV or more lies 1.40 eV higher.", "Some polarisation reaches 1 per μm at 5.81 eV, and at 6.03 eV all of them do, a spread of 0.21 eV. The first polarisation lies at 29° from c and the last at 19° from a, 83° apart.", "Up to 13 eV, the mean ε₂, smoothed by 0.1 eV, has a peak of 8.3 at 8.1 eV.", "Spin–orbit coupling, which is left out, narrows the least direct gap by 0.09 eV, and may move the onsets by as much.", "The onsets share the error of HSE06's gap. In our tests on crystals other than halides to which it gave 4 to 6 eV, HSE06 missed 14 measured band gaps by 0.4 eV on average, nearly always too narrow, and 28 edges of absorption by as much, either way.", "The remaining notes are on the crystal's structure and ground state.", "The crystal's relaxation moved far from the starting structure.", "The crystal's strongest bonds, judged by their lengths, formed layers before its relaxation, and now form a three-dimensional network."]}, "run_times": {"this_property": ["HSE06 single point with band energies (10 atoms, 30 k-points, bands at 6 k-points): 13 s on 16 vCPUs (AMD EPYC).", "r²SCAN+rVV10 single point with independent-particle optics, 2 runs (10 atoms, 80 k-points): 29 s (1 k-point for the optics, 49 empty bands) and 4.9 min (67 empty bands, k·p interpolation between the k-points) on 4 vCPUs (AMD EPYC).", "Together these used 25 vCPU-minutes."]}}